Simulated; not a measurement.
{"formula": "Y2MnO4(AsO4)", "space_group": "I-4m2", "property": "altermagnetism and spin splitting", "method": {"name": "r²SCAN+U (U = 1.7 eV on Mn)", "program": "dft", "known_error": "Its classing of a given order agreed with a second analysis for all 137 antiferromagnets in our tests, so it is as sure as the calculated order and structure."}, "notes": ["These values belong to the calculated collinear order, which may well not be the real one, and another order would have others.", "In the calculated order, spins are opposed in half of the Mn–Mn pairs at 5.91 Å and in all at 6.26 Å. The real crystal's pattern can be another.", "The remaining notes are on the crystal's structure and ground state.", "In our tests on oxides, the gap in r²SCAN with a U missed measured ones by 0.5 eV on average, and was about as often too wide as too narrow.", "r²SCAN+U can choose the wrong magnetic order, or give one to a crystal that really has none."], "structure": {"cell": {"a": 7.086, "c": 6.256}, "sites": [["Y", "2a", 0, 0, 0], ["Y", "2c", 0, 0.5, 0.25], ["Mn", "2b", 0, 0, 0.5], ["As", "2d", 0, 0.5, 0.75], ["O", "8i", 0.1812, 0, 0.6748], ["O", "8i", 0.3189, 0, 0.0749]], "relaxed_in": "r²SCAN+U (U = 1.7 eV on Mn)", "starting_structure": "a calculated one, made by putting other elements into a structure from the Materials Project or the Crystallography Open Database and relaxing it with the learned potential PET-OMat"}, "values": {"is_altermagnet": false, "largest_spin_moment_within_a_sphere_μB": 1.53}, "ground_state": {"method": "r²SCAN+U", "program": "dft", "energy_above_hull_meV_per_atom": 67, "magnetic_order": "antiferromagnetic"}, "notes_on_the_results": {"notes": ["It isn't an altermagnet, since a translation takes one spin's atoms to the other's, which makes the two spins' bands the same at every k-point. None of the orders that were searched is one."]}}